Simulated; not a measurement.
{"material": "amorphous Al₇₉Si₁₆Ti₅ oxide", "nominal_atomic_percent": {"Al": 30.33, "O": 61.61, "Si": 6.14, "Ti": 1.92}, "how_its_cells_were_made": "The learned potential PET-MAD-S 1.6 cooled 6 melts of about 99 atoms (starting temperature 3000 to 3600 K) at 66 to 79 K/ps, with its pressure corrected to DFT's, to 45% of their starting temperature, and then to 300 K in a few ps. VASP, in r²SCAN+rVV10 without spin, then relaxed each glass's atoms and volume at 0 K. Springs kept the hot anions from pairing. So fast a quench leaves more disorder than a real glass has, and the composition may really crystallise or unmix.", "cell": "Number 3 of 6. One cell's values scatter about the glass's.", "atoms_in_the_cell": {"Al": 30, "O": 61, "Si": 6, "Ti": 2}, "structure": {"method": "A learned potential's quench, last relaxed in r²SCAN+rVV10 by our DFT code.", "cubic_cell_side_angstrom": 10.302, "positions_angstrom": {"Al": [[6.56, 2.99, 7.05], [5.48, 5.09, 1.7], [8.88, 5.01, 4.76], [3.27, 9.03, 1.12], [9.44, 8.96, 1.31], [1.07, 6.89, 10.24], [6.41, 9.44, 10.03], [5.86, 6.21, 5.15], [0.39, 7.52, 3.2], [1.17, 3.69, 9.38], [7.79, 0.59, 7.68], [1.21, 2.83, 2.46], [7.39, 7.35, 3.29], [2.17, 5.26, 1.73], [9.77, 3.16, 6.92], [5.49, 5.45, 8.2], [2.31, 5.75, 7.5], [4.77, 0.19, 7.03], [9.21, 1.65, 2.96], [3.94, 7.9, 9.11], [7.05, 7.67, 7.77], [3.83, 6.89, 3.44], [3.71, 2.83, 8.21], [0.73, 10.15, 3.94], [4.53, 3.69, 4.51], [5.03, 9.27, 3.85], [7.03, 3.22, 3.77], [9.52, 5.7, 8.08], [9.7, 8.95, 8.51], [7.41, 6.83, 0.3]], "O": [[5.48, 7.5, 4.0], [6.12, 3.2, 5.29], [6.06, 4.48, 0.16], [3.88, 6.24, 8.43], [7.34, 1.86, 2.71], [8.95, 0.25, 9.04], [2.0, 0.16, 5.25], [6.11, 6.54, 6.8], [3.69, 8.61, 2.81], [1.66, 4.4, 3.27], [0.76, 1.55, 3.47], [2.58, 7.85, 10.25], [10.2, 8.27, 10.13], [8.96, 7.7, 2.53], [3.34, 1.46, 7.06], [8.09, 2.76, 10.04], [8.73, 9.71, 6.71], [4.8, 1.61, 2.02], [6.57, 0.7, 0.37], [1.05, 6.65, 1.75], [8.26, 2.23, 7.0], [3.84, 9.21, 7.87], [0.11, 8.6, 4.87], [2.78, 0.36, 0.99], [4.06, 2.16, 9.74], [2.49, 7.34, 6.57], [9.22, 0.42, 1.49], [9.92, 2.82, 1.69], [4.82, 8.8, 0.11], [9.14, 0.29, 4.22], [0.94, 9.29, 7.77], [9.2, 4.86, 6.44], [4.95, 3.85, 7.5], [7.75, 8.52, 0.41], [6.28, 6.85, 9.2], [8.49, 5.52, 10.02], [10.21, 5.97, 4.21], [7.7, 8.31, 4.79], [1.52, 4.99, 0.17], [8.74, 3.39, 4.1], [6.07, 1.3, 7.48], [4.34, 5.44, 4.73], [5.59, 3.93, 3.0], [7.36, 5.75, 4.31], [6.64, 9.33, 8.22], [3.2, 2.62, 4.76], [0.85, 6.34, 8.46], [9.99, 3.97, 8.49], [3.87, 5.8, 1.98], [2.42, 3.98, 8.21], [6.64, 6.45, 1.85], [1.74, 4.96, 5.98], [0.75, 9.14, 2.48], [2.15, 6.83, 3.99], [8.77, 7.37, 7.94], [4.78, 9.9, 5.41], [6.24, 9.82, 2.76], [2.67, 2.99, 1.51], [7.14, 4.4, 8.16], [0.86, 2.33, 6.28], [0.85, 2.01, 9.78]], "Si": [[2.27, 1.74, 5.77], [3.57, 1.75, 0.91], [6.25, 0.9, 1.91], [1.44, 5.47, 4.53], [7.52, 4.2, 9.75], [8.92, 9.27, 5.16]], "Ti": [[9.51, 1.64, 0.08], [2.27, 9.04, 6.7]]}}, "density": {"method": "The volume that VASP's r²SCAN+rVV10 gave after the learned potential's quench.", "known_error": "It was 4% from the measured density (root mean square) in 45 oxide glasses and dense films.", "g_per_cm3": 3.11}, "thermal_conductivity": {"method": "Calculated by the harmonic theory of Allen and Feldman, in r²SCAN+rVV10 without spin, by our plane-wave PAW DFT code. That relaxed the cell's atoms again at its volume, to 0.003 eV/Å, and found its force constants by perturbation theory, at 500 eV and Γ. They were interpolated to 4×4×4 wavevectors, with the long-ranged forces of the Born charges. A mode's diffusivity sums its couplings to the others by the heat flux, and we gave that sum's delta function a Gaussian's standard deviation of 1.5 meV, which is four spacings of the lower half of the modes. The modes have Bose–Einstein statistics, and the structure is frozen at every temperature. Anharmonicity, the long free paths of sound waves, any electrons' heat and a film's interfaces are left out.", "known_error": "It usually reads low, and it failed its check on films. For about 55 bulk oxide glasses at room temperature, it gave a median 0.8 of the measured value, and 0.65 to 1.1 for eight in ten. About a quarter of those were measured as diffusivities, which we multiplied by our own heat capacities. For 19 oxide and nitride films the median was 0.8 too, but that range was 0.5 to 1.6, and it predicted the changes between one laboratory's films no better than assuming none. In–Zn and In–Ga–Zn oxides read 0.45 to 0.75, and no oxide of Hf or Zr could be checked. Other temperatures are nearly unchecked, and the cold values can be much lower still, as Si₃N₄'s was at 100 K.", "at_300_k_w_per_m_k": 1.39, "along_x_y_and_z_at_300_k_w_per_m_k": [1.35, 1.46, 1.35], "by_temperature_w_per_m_k": {"100 K": 0.546, "150 K": 0.854, "200 K": 1.09, "250 K": 1.26, "300 K": 1.39, "400 K": 1.55, "500 K": 1.65, "600 K": 1.71}}, "dielectric_response": {"method": "Perturbation theory in r²SCAN+rVV10 by our DFT code, on a shifted 2×2×2 mesh, with the ions' part from the harmonic modes at Γ. One soft mode can dominate that part in a cell.", "known_error": "These weren't themselves checked against measurements. In 356 oxide cells both constants were a median 2% above those of a method in VASP, whose static constant erred by about 25% against measured oxides. That one was 1.6 to 1.8 times too high for five of nine films with much La or Zr, and only 0.4 to 0.6 of the four highest measured constants, those of Nb₂O₅, SrTa₂O₆, LaLuO₃ and a bismuth borate.", "electronic_dielectric_constant": 2.85, "static_dielectric_constant": 9.24, "mean_born_charges_e": {"Al": 2.82, "O": -1.83, "Si": 3.26, "Ti": 3.83}}, "run_times": ["r²SCAN+rVV10 relaxation, perturbation theory with a field and Allen–Feldman sums in our DFT code (99 atoms): 359 s on 16 vCPUs (AMD EPYC)."]}